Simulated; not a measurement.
{"formula": "Fe3Ni4Pt", "space_group": "Pmma", "property": "electric field gradients and quadrupole couplings", "method": {"name": "r²SCAN", "program": "our DFT code", "known_error": "These runs use our DFT code's usual PAW data, as the ground state did."}, "notes": ["The gradients are for atoms at rest. Vzz is the tensor's principal value of largest size. A coupling is the size of eQVzz/h, for the isotope's tabulated quadrupole moment Q (Stone, IAEA, INDC(NDS)-0833, 2021). A site's number counts its element's sites in the structure's order.", "Spin–orbit coupling is left out, which can move the gradients at and beside Pt. In our tests it moved some heavy elements' by next to nothing, and Bi's in Bi₂Se₃ by over half.", "We haven't compared a gradient at Pt with measurement, so the known error doesn't cover it.", "The gradients are those of the magnetic state, whose order, uneven filling of the orbitals or slight distortion can give a site a gradient or an asymmetry that the structure's symmetry forbids. Where it makes a site's atoms differ, the largest is given. An NQR line leaves out the hyperfine field of that order, which would split it.", "The remaining notes are on the crystal's structure and ground state.", "r²SCAN puts the magnetic metals Cr, Fe and Co too low in energy beside many of their compounds, so one that has been made can seem unstable, most of all where that element is among its competing phases.", "r²SCAN can give a metal moments that are too large, or that the real one lacks, and can choose the wrong order."], "caution": "Some of these results are doubtful; see the notes after them.", "values": {"sites": {"Fe1": {"Vzz_1e21_V_per_m2": -2.95, "asymmetry": 0.65}, "Fe2": {"Vzz_1e21_V_per_m2": -2.31, "asymmetry": 0.84}, "Fe3": {"Vzz_1e21_V_per_m2": -2.08, "asymmetry": 0.27}, "Ni1": {"Vzz_1e21_V_per_m2": 2.46, "asymmetry": 0.92, "isotope": "61Ni", "quadrupole_coupling_size_MHz": 9.62, "highest_NQR_line_MHz": 5.44}, "Ni2": {"Vzz_1e21_V_per_m2": 0.94, "asymmetry": 0.08, "isotope": "61Ni", "quadrupole_coupling_size_MHz": 3.7, "highest_NQR_line_MHz": 1.85}, "Pt": {"Vzz_1e21_V_per_m2": -3.82, "asymmetry": 0.21, "Vzz_axis": "at 61° to its shortest bond (to Ni)"}}}, "structure": {"cell": {"a": 8.305, "b": 5.112, "c": 4.414}, "sites": [["Fe", "2a", 0, 0, 0], ["Fe", "2e", 0.25, 0, 0.3352], ["Fe", "2f", 0.25, 0.5, 0.338], ["Ni", "4h", 0, 0.2421, 0.5], ["Ni", "4k", 0.25, 0.249, 0.8248], ["Pt", "2b", 0, 0.5, 0]], "relaxed_in": "r²SCAN", "starting_structure": "a calculated one from the Alexandria database"}, "ground_state": {"method": "r²SCAN", "program": "our DFT code", "energy_above_hull_meV_per_atom": 51, "magnetic_order": "ferromagnetic"}, "notes_on_the_results": {"notes": ["By Löwdin's projections in our DFT code, Pt's d orbitals hold 9.06 electrons, and dxy + dx²−y² − (dxz + dyz)/2 − dz² is −0.04, with z along the axis of Vzz. These counts move charge from anions to cations, so they compare only between sites with like neighbours, and to about 0.03 electron. A positive imbalance makes Vzz more positive, but uneven p orbitals, which aren't counted, often outweigh it.", "The gradient at Pt is what is left of large parts that cancel.", "The gradient at Ni1 and Ni2 is less sure than the known error says. In our repeats of gradients over 0.3 × 10²¹ V/m² that passed our other checks, our DFT code's and VASP's sizes differed by over a quarter at 17 of 48 sites of Ni, against 4% of the sites of most other elements.", "At Fe1, Fe2, Fe3, Ni1 and Ni2, a coarser mesh of k-points may change the gradient by up to a quarter, or by 0.04 × 10²¹ V/m² where it is small.", "Where the asymmetry is near 1, Vzz's sign and axis say little."]}, "run_times": {"this_property": ["Our DFT code, r²SCAN single point with electric field gradients (16 atoms, 1,056 k-points, spin-polarised): 2.7 min on 16 vCPUs (Intel Xeon).", "Our DFT code, r²SCAN single point with electric field gradients on a coarser k-mesh as a check (16 atoms, 448 k-points, spin-polarised): 79 s on 16 vCPUs (Intel Xeon).", "Our DFT code, r²SCAN single point (16 atoms, 448 k-points, spin-polarised): 1.9 min on 16 vCPUs (Intel Xeon).", "Together these used 95 vCPU-minutes."]}}